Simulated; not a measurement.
{"material": "amorphous SiO₂/largely crystalline HfO₂ with an oxide layer of 50% Ta and 50% Y, at 3.6×10¹⁴ cations/cm²", "family": "thinner and thicker dipole layers between amorphous silica and largely crystalline hafnia", "design": {"dopant": "Y", "codopant": "Ta", "share": 50, "cations": 4}, "added_cations_1e14_per_cm2": {"Ta": 1.81, "Y": 1.81}, "method": "Learned potentials made this structure. NEP89 quenched the two films, and PET-MAD relaxed them, and then, with every mass set to 25 u, melted the middle of the stack at 5000 K, held it at 3200 K for 4.5 ps, cooled it to 1400 K in 9 ps and then to 100 K, and relaxed it. r²SCAN at 500 eV (PAW, Γ point, dipole correction) then relaxed it for up to 12 steps, towards 0.12 eV/Å. Atoms tagged 0 stayed where the potentials put them, and those tagged 2 moved as one body. The undoped stacks' and crystalline oxides' values were calculated beforehand in the DFT code, with the same PAW files. A threshold shift is the vacuum step of a blank, which is the same stack with a layer of HfO₂, less this stack's. The blank's layer has as many cations as this one. What HSE06 adds to the blank is taken from a blank with eight. No cell was tested for whether bonds still join the silica to the hafnia.", "check_against_measurements": "At this dose the method failed its check. With La, Al and Y, mean shifts from the blank were 0.165 V off, where predicting no shift gives 0.166, though the three came out in the measured order. From the stack with no layer, which wasn't the check's zero, they were 0.05 V off. The measured values were interpolated or scaled from other doses, and the other elements and quantities are unchecked at this one. Measured with Ta alone, in other stacks: about +0.1 V from a cap of unknown dose (Sato et al., VLSI Symposium 2008). Measured with Y alone, in other stacks: −0.14 V for 0.1 nm of its oxide, and −0.22 V for 0.7 nm (Zheng et al., IEEE Transactions on Electron Devices, 2022).", "limits": "There is no silicon channel, gate metal or fixed charge, and the layer was put at the interface by hand. The potentials have no explicit long-range electrostatics. PET-MAD's energies favour large dipoles more than r²SCAN's do, so it probably exaggerates differences between layers. The slab's free faces can set its gap. The melt's height is fixed by an assumed volume for each oxide, which the added thickness mostly repeats.", "note": "This is one small glass. Its step scatters from glass to glass by 0.6 to 1.2 V, depending on the layer, so only the mean of many is a prediction. A state's shares are as the DFT code divides it among the atoms, and another division would give other shares.", "zero_of_the_shifts": "The blank only adds HfO₂ to HfO₂, which should shift nothing, yet its vacuum step lies 0.21 ± 0.05 V from that of the stack with no layer, for an unknown cause. So the zero of these shifts is unsure by about that much, and those from the blank were mostly more negative than the measured ones. This layer's mean shift is negative from the blank and positive from the stack with no layer, so the calculation doesn't show which way it moves a threshold.", "threshold_shift_of_all_cells_V": {"mean": -0.13, "standard_error": 0.082, "cells": 127, "mean_from_the_stack_with_no_layer": 0.084}, "r2SCAN": {"vacuum_step_hafnia_less_silica_eV": -1.736, "slab_gap_eV": 4.112, "highest_filled_state_shares": {"O": 0.95, "Si": 0.01, "Hf": 0.03, "Y": 0.01, "Ta": 0.0}, "lowest_empty_state_shares": {"O": 0.39, "Si": 0.0, "Hf": 0.6, "Y": 0.0, "Ta": 0.0}, "threshold_shift_V": -0.74, "largest_force_left_eV_per_angstrom": 0.036, "dopants": {"Ta": {"effective_coordination_number": 4.26, "oxygen_bond_angstrom": 1.88, "share_of_its_oxygens_on_Si": 0.67, "share_of_its_oxygens_on_Hf": 0.11}, "Y": {"effective_coordination_number": 5.29, "oxygen_bond_angstrom": 2.264, "share_of_its_oxygens_on_Si": 0.18, "share_of_its_oxygens_on_Hf": 0.73}}, "Si_O_Si_bridges": 42, "oxygens_on_one_Si": 12, "O_O_bonds": 0}, "structure_from_the_learned_potentials": {"cell_angstrom": [10.5, 10.5, 28.0], "elements": "O O O O O O Si Si Si O O O Si O Si Si Si Si O O O O O Si O O O Si O O Si O O O Si O O O Si O O Si O O O O O Si Si O Si O O O O O Si O O Si O Si O Si Si Si O O Si O O O O Hf Hf O Hf Hf O O Hf O O O Hf O O O O O O O Hf O Hf O O O O O Hf Hf O O O Hf Hf Hf O Hf O Hf O O O Hf O Hf O O O O O Hf O O O O O Hf O O Hf O Hf O O O Hf O O Hf Hf O Y O O O O Ta Ta O O O Y O", "tags": "110011000000110100011000011101011011011011000001000010111000010101010111122221121222212121222121212221222112111121121212212111122212111111112212111111111111", "positions_angstrom": [[10.39, 5.57, 12.61], [3.168, 4.413, 10.066], [2.245, 6.961, 6.013], [9.739, 0.756, 5.226], [0.297, 0.46, 12.277], [6.563, 10.202, 10.485], [4.377, 3.445, 6.794], [8.325, 4.834, 6.574], [2.793, 5.748, 6.941], [3.972, 4.904, 6.162], [1.731, 2.239, 8.864], [9.006, 8.667, 5.554], [4.164, 10.15, 11.708], [4.739, 8.671, 11.874], [6.05, 4.673, 8.802], [7.64, 0.462, 11.393], [5.438, 9.182, 6.63], [8.047, 7.608, 6.351], [8.058, 1.578, 6.997], [2.184, 2.512, 11.598], [3.198, 6.835, 10.972], [2.16, 9.079, 7.763], [0.265, 2.458, 6.803], [9.608, 6.411, 8.585], [4.755, 3.789, 8.354], [6.941, 3.885, 9.868], [5.062, 6.222, 12.646], [10.234, 9.816, 11.22], [3.973, 8.956, 5.955], [9.013, 3.777, 11.331], [6.451, 1.424, 6.874], [7.204, 2.019, 11.658], [3.304, 1.13, 14.53], [10.213, 9.863, 7.433], [10.039, 4.975, 11.132], [0.717, 4.27, 10.315], [1.187, 9.284, 5.356], [5.374, 5.909, 9.606], [4.901, 0.964, 14.235], [9.506, 5.06, 7.687], [9.42, 6.12, 10.157], [6.397, 5.768, 13.414], [5.422, 9.258, 8.273], [1.712, 4.614, 7.413], [3.032, 2.526, 6.68], [6.487, 8.022, 6.224], [5.645, 2.652, 6.162], [3.733, 5.924, 9.746], [9.346, 2.083, 6.136], [3.34, 6.514, 8.253], [2.411, 8.58, 6.227], [6.914, 4.845, 7.421], [7.854, 0.088, 12.97], [8.411, 7.38, 7.96], [0.644, 9.473, 9.917], [9.0, 0.176, 10.596], [1.995, 3.309, 10.172], [0.404, 7.352, 8.356], [8.251, 6.157, 5.637], [1.647, 2.975, 7.435], [6.047, 0.08, 6.071], [3.959, 7.331, 12.356], [5.942, 1.275, 8.407], [7.429, 3.597, 11.368], [10.173, 9.781, 5.812], [5.501, 10.494, 9.301], [8.738, 3.546, 5.653], [4.137, 0.184, 10.164], [0.667, 8.96, 8.377], [6.755, 4.419, 12.551], [9.85, 8.519, 12.076], [5.014, 0.669, 12.644], [1.749, 7.404, 17.499], [2.042, 4.377, 21.242], [9.039, 4.371, 21.248], [0.29, 0.236, 20.95], [0.295, 6.961, 22.343], [7.471, 7.992, 18.635], [4.158, 1.161, 17.731], [7.293, 5.486, 20.963], [8.823, 0.218, 17.445], [7.293, 0.237, 20.957], [5.544, 5.817, 22.774], [0.274, 2.958, 20.759], [3.791, 1.708, 22.343], [9.374, 7.081, 18.198], [2.04, 0.568, 22.76], [4.018, 3.801, 16.82], [5.539, 3.005, 22.727], [2.076, 9.369, 19.179], [2.05, 8.261, 22.706], [3.809, 8.21, 20.754], [0.286, 1.709, 22.342], [0.984, 1.977, 14.492], [3.8, 6.963, 22.342], [2.679, 10.191, 12.326], [9.046, 8.258, 22.72], [9.248, 5.843, 15.243], [2.046, 5.821, 22.766], [2.034, 3.007, 22.709], [5.546, 9.622, 21.238], [0.378, 8.465, 18.515], [9.042, 0.563, 22.768], [3.795, 0.237, 20.948], [5.55, 8.259, 22.718], [5.514, 10.276, 17.199], [2.086, 7.155, 15.352], [5.545, 4.372, 21.251], [3.662, 9.241, 16.866], [3.614, 2.972, 18.5], [2.049, 4.213, 19.167], [7.397, 2.918, 18.654], [5.537, 0.562, 22.766], [0.222, 9.968, 17.161], [8.83, 3.027, 13.873], [7.289, 1.709, 22.35], [1.746, 1.99, 17.964], [9.041, 9.622, 21.241], [9.28, 1.826, 18.532], [9.048, 5.815, 22.772], [3.799, 2.958, 20.762], [5.511, 8.989, 18.923], [3.797, 5.485, 20.958], [9.546, 7.177, 13.538], [7.358, 3.933, 16.942], [5.55, 3.873, 19.022], [6.882, 1.109, 17.983], [9.033, 3.006, 22.726], [7.287, 2.956, 20.765], [2.043, 9.627, 21.234], [9.005, 9.437, 19.142], [0.292, 5.483, 20.957], [3.579, 8.043, 18.465], [5.556, 10.373, 15.219], [0.327, 3.213, 18.614], [8.972, 4.314, 19.116], [4.333, 6.525, 17.53], [10.353, 4.077, 16.897], [5.511, 5.082, 16.812], [6.99, 6.316, 17.749], [0.289, 8.208, 20.757], [7.298, 6.963, 22.349], [8.818, 5.431, 17.107], [7.299, 8.207, 20.76], [0.141, 4.092, 14.695], [5.956, 2.216, 14.434], [0.421, 7.957, 14.785], [5.984, 5.475, 14.954], [8.556, 0.963, 15.642], [1.808, 1.274, 12.976], [7.756, 1.628, 14.134], [7.399, 9.219, 17.08], [1.818, 5.347, 15.015], [7.601, 6.84, 13.292], [2.247, 0.506, 16.561], [3.091, 7.596, 13.679]]}, "structure_after_r2SCAN": {"cell_angstrom": [10.5, 10.5, 28.0], "elements": "O O O O O O Si Si Si O O O Si O Si Si Si Si O O O O O Si O O O Si O O Si O O O Si O O O Si O O Si O O O O O Si Si O Si O O O O O Si O O Si O Si O Si Si Si O O Si O O O O Hf Hf O Hf Hf O O Hf O O O Hf O O O O O O O Hf O Hf O O O O O Hf Hf O O O Hf Hf Hf O Hf O Hf O O O Hf O Hf O O O O O Hf O O O O O Hf O O Hf O Hf O O O Hf O O Hf Hf O Y O O O O Ta Ta O O O Y O", "tags": "110011000000110100011000011101011011011011000001000010111000010101010111122221121222212121222121212221222112111121121212212111122212111111112212111111111111", "positions_angstrom": [[10.404, 5.468, 12.541], [3.216, 4.389, 10.09], [2.245, 6.961, 6.013], [9.739, 0.756, 5.226], [0.195, 0.458, 12.172], [6.449, 10.188, 10.469], [4.377, 3.445, 6.794], [8.325, 4.834, 6.574], [2.793, 5.748, 6.941], [3.972, 4.904, 6.162], [1.731, 2.239, 8.864], [9.006, 8.667, 5.554], [4.057, 10.143, 11.609], [4.691, 8.701, 11.837], [6.05, 4.673, 8.802], [7.606, 0.344, 11.33], [5.438, 9.182, 6.63], [8.047, 7.608, 6.351], [8.058, 1.578, 6.997], [2.07, 2.562, 11.599], [3.194, 6.83, 10.935], [2.16, 9.079, 7.763], [0.265, 2.458, 6.803], [9.608, 6.411, 8.585], [4.755, 3.789, 8.354], [6.938, 3.816, 9.818], [5.198, 6.237, 12.421], [10.215, 9.738, 11.181], [3.973, 8.956, 5.955], [9.097, 3.668, 11.175], [6.451, 1.424, 6.874], [7.283, 1.94, 11.622], [3.213, 1.085, 14.406], [10.213, 9.863, 7.433], [10.052, 4.94, 11.046], [0.762, 4.366, 10.179], [1.187, 9.284, 5.356], [5.389, 5.91, 9.595], [4.799, 0.926, 14.095], [9.506, 5.06, 7.687], [9.37, 6.111, 10.15], [6.474, 5.745, 13.254], [5.422, 9.258, 8.273], [1.712, 4.614, 7.413], [3.032, 2.526, 6.68], [6.487, 8.022, 6.224], [5.645, 2.652, 6.162], [3.746, 5.908, 9.73], [9.346, 2.083, 6.136], [3.34, 6.514, 8.253], [2.411, 8.58, 6.227], [6.914, 4.845, 7.421], [7.76, -0.055, 12.892], [8.411, 7.38, 7.96], [0.676, 9.462, 9.909], [8.921, -0.04, 10.506], [1.996, 3.334, 10.146], [0.404, 7.352, 8.356], [8.251, 6.157, 5.637], [1.647, 2.975, 7.435], [6.047, 0.08, 6.071], [4.018, 7.297, 12.282], [5.942, 1.275, 8.407], [7.51, 3.517, 11.277], [10.173, 9.781, 5.812], [5.434, 10.505, 9.268], [8.738, 3.546, 5.653], [4.029, 0.169, 10.064], [0.667, 8.96, 8.377], [6.874, 4.38, 12.447], [9.936, 8.444, 12.07], [4.875, 0.744, 12.484], [1.543, 7.013, 17.414], [1.806, 4.051, 20.962], [8.803, 4.045, 20.969], [0.054, -0.09, 20.671], [0.059, 6.635, 22.064], [7.233, 7.712, 18.364], [3.92, 0.867, 17.46], [7.057, 5.16, 20.684], [8.586, -0.074, 17.192], [7.057, -0.089, 20.678], [5.308, 5.491, 22.495], [0.038, 2.632, 20.48], [3.555, 1.382, 22.064], [9.113, 6.795, 17.955], [1.804, 0.242, 22.481], [3.844, 3.532, 16.553], [5.303, 2.679, 22.448], [1.864, 9.077, 18.899], [1.814, 7.935, 22.427], [3.573, 7.884, 20.475], [0.05, 1.383, 22.063], [0.866, 1.75, 14.456], [3.564, 6.637, 22.063], [2.568, 10.133, 12.234], [8.81, 7.932, 22.441], [9.22, 5.681, 15.104], [1.81, 5.495, 22.487], [1.798, 2.682, 22.43], [5.31, 9.297, 20.959], [0.145, 8.156, 18.253], [8.806, 0.237, 22.488], [3.559, -0.089, 20.669], [5.314, 7.933, 22.438], [5.269, 9.992, 16.929], [2.256, 6.864, 15.308], [5.309, 4.046, 20.971], [3.395, 8.946, 16.595], [3.393, 2.683, 18.208], [1.822, 3.901, 18.893], [7.153, 2.628, 18.37], [5.301, 0.236, 22.486], [-0.022, 9.668, 16.928], [8.813, 2.912, 13.755], [7.053, 1.383, 22.071], [1.513, 1.692, 17.682], [8.805, 9.296, 20.962], [9.031, 1.531, 18.281], [8.812, 5.489, 22.492], [3.563, 2.632, 20.482], [5.268, 8.677, 18.65], [3.561, 5.159, 20.679], [9.638, 7.081, 13.514], [7.137, 3.657, 16.668], [5.313, 3.588, 18.768], [6.638, 0.82, 17.701], [8.797, 2.68, 22.446], [7.051, 2.63, 20.486], [1.808, 9.301, 20.955], [8.762, 9.138, 18.88], [0.056, 5.158, 20.678], [3.335, 7.752, 18.216], [5.381, 10.214, 14.975], [0.099, 2.891, 18.351], [8.732, 4.013, 18.844], [4.009, 6.365, 16.915], [10.159, 3.828, 16.675], [5.303, 4.855, 16.499], [6.706, 6.019, 17.549], [0.053, 7.882, 20.478], [7.062, 6.637, 22.07], [8.599, 5.141, 16.875], [7.063, 7.881, 20.48], [0.141, 3.957, 14.546], [5.879, 2.132, 14.366], [0.565, 7.737, 14.756], [5.96, 5.361, 14.742], [8.45, 0.78, 15.436], [1.729, 1.224, 12.889], [7.676, 1.557, 13.971], [7.162, 8.93, 16.804], [1.893, 5.093, 14.838], [7.672, 6.818, 13.23], [1.982, 0.221, 16.265], [3.213, 7.431, 13.653]]}, "run_times": ["melt and quench of 2 cells with the learned potential PET-MAD, 64 runs (156 atoms): 2,221 to 5,518 s each on 4 vCPUs (AMD EPYC, Intel Xeon).", "r²SCAN relaxation, 127 runs (156 atoms): 96 to 543 s each on 16 vCPUs (AMD EPYC, Intel Xeon).", "HSE06 single point, 4 runs (156 atoms): 345 to 803 s each on 16 vCPUs (AMD EPYC, Intel Xeon)."]}